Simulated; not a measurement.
{"property": "core-level binding energies and their shifts (XPS)", "surface": "bare Si(100), with buckled dimers (p(2×2))", "species": "acetone (acetone), adsorbed whole. Its O is bonded to 1 Si of the surface; 1 of its C is bonded to 1 Si of the surface.", "structure_from": "r²SCAN+rVV10 in our DFT code relaxed it, after a search with a learned potential. It's the lowest structure found in which the adsorbate stays whole, and its reactions, which may lead lower, weren't searched for. In that functional it lies at -2.26 eV from the clean slab and the free adsorbate.", "series": ["Core levels after adsorption of acetone on Si(100), changing how the surface is ended"], "slab": "The slab was cut from the bulk crystal, with 7 atomic layers and an H-capped back. The lowest 2 layers and their H are held. Here its cell has 56 Si, 22 H, 3 C and O in all, on 1.18 nm², which makes 0.85 of the added species per nm². The p(2×2) buckling stands in for the real face's closely related c(4×2).", "definition": "A binding energy is the energy that takes one electron out of that atom's core shell, with the other electrons relaxed and the nuclei held, as in the main line of an X-ray photoelectron spectrum (XPS). It counts from the clean face's vacuum level, with the substrate's own lines held where they are on the clean face, as spectra are aligned in practice. A measured spectrum counts from the sample's Fermi level, and so lies several eV lower, so it's the distances between the lines here, the substrate's included, that compare with one. A shift is this line less the other, so that a positive one is a higher binding energy. Its initial-state part is the change in the depth of the shell's Kohn–Sham level without a hole, and its final-state part is the rest, which is negative where the hole is better screened. Satellites, multiplets and vibrations are left out.", "method": "Plane-wave PAW DFT in VASP 6.6.1, in r²SCAN, HSE06 and PBEsol, all on that one structure, with a cutoff of 450 eV, real-space projectors, Gaussian smearing of 0.05 eV, a shifted 2×2 mesh, and the Coulomb kernel cut off across the vacuum. The PAW files are Si_GW, H, C and O. Each energy is the difference of two self-consistent total energies, with and without the hole (ΔSCF). The hole is spherical and has no spin, and the rest of the core is frozen. The runs have no spin. The electron leaves the slab. Our own classical correction turns the thin slab, with a hole in every cell, into a thick solid with one hole. It treats the hole as a charge in a layered dielectric (after Komsa and Pasquarello, Phys. Rev. Lett. 110, 095505, 2013), whose permittivity is the slab's own answer to a field in r²SCAN. With a hole the bands' fillings are held, with few or no empty bands, so VASP's warnings of too few bands and of their order are expected. The energy is minimised until a step gains under 3 meV, or for at most 16 steps (twice, if those still gain over 30), in PBEsol from the ground state's orbitals, and then in each other functional from the last one's. That aims at the state which grows out of the ground state, though where the hole pulls an empty level down, electrons can drift into it. HSE06 took one point of that mesh, plus r²SCAN's change from there to the whole mesh. Charges are Bader's, from critic2, and count the hole's own. They're only a rough guide to a shift, since a hole makes its atom's basin swell, and the border between two atoms of one element moves easily. So a species' gain of Bader electrons overstates what the hole draws from the slab, most of all where its atom is bonded to the surface. A bond here is a distance within about 0.4 Å of the sum of two covalent radii.", "scale": "The calculation gives only differences, so each functional is made to match one measured line of each element, which no shift depends on: O 1s at 539.9 eV in H2O gas (as given by Ozaki et al., 2016); C 1s at 290.84 eV in CH4 gas (as given by Wang and Chong, 2025); Si 2p3/2 at 107.1 eV in SiH4 gas (our estimate from the 107.3 eV that Ozaki et al., 2016 give for Si 2p, which we take for the doublet's centre).", "known_errors": "Our lab check was on bare and ended faces of Si, Ge, diamond and SiC, small organic molecules on Si and Ge, and bare III–V faces. r²SCAN missed 31 measured shifts between two lines of one element in one sample by 0.12 eV on average, or 25% of their mean size (HSE06 by 0.12 eV and PBEsol by 0.14 eV), and by 0.6 at most, and had the right sign in 24 of the 25 of 0.2 eV or more. It missed 6 distances between lines of unlike elements by 0.17 eV on average, or 0.06% (HSE06 by 0.16 eV and PBEsol by 0.24 eV), and by 0.3 at most. In a change of those from one species or surface to another it missed by 0.23 eV, or 25% of the changes' mean size. That met our own marks. On the molecules by which we chose the PAW files, r²SCAN's shifts differed on average from those of all-electron PySCF, whose whole core relaxes, by 0.03 eV for O (2%; 8 molecules; 0.05 eV in the final-state part alone), 0.05 eV for C (1%; 10 molecules; 0.03 eV in the final-state part alone) and 0.18 eV for Si (7%; 6 molecules; 0.11 eV in the final-state part alone). In tests on a few insulators and semiconductors, a line moved by 0.03 eV on average and 0.16 at most with the holes twice as far apart, at the same coverage (21 holes, in PBEsol); by 0.03 eV on average and 0.10 at most with a thicker slab (9 holes, in PBEsol); by 0.01 eV on average and 0.08 at most with a finer k-mesh (15 holes, in PBEsol); by 0.03 eV on average and 0.13 at most with a cutoff of 600 eV and exact projectors (9 holes, in r²SCAN). No shift of a surface species from a free molecule was checked against measurements, and such a one also has the error of the face's vacuum level. The lines are for this coverage, and include the field of the species in the other cells. In three PBEsol tests outside metals, a quarter of the coverage moved a line by 0.14 to 0.37 eV, or 14 to 27% of the species' change to the vacuum level. A line also depends on its structure: bonds 0.02 Å shorter moved one molecule's Hf 4f by 0.22 eV.", "substrate": {"about": "Its own lines are of a hole on one atom near the clean slab's middle, which is only 4 Å under its outermost atoms, moved by their initial-state shifts to the mean of that element's atoms there.", "binding_energy_eV": {"Si 2p3/2": {"r²SCAN": 104.24, "HSE06": 104.29, "PBEsol": 104.34}}, "standard_deviation_of_those_atoms'_levels_in_r²SCAN_eV": {"Si": 0.17}, "electronic_permittivity_in_the_slab's_middle_in_r²SCAN": 12.5, "change_of_the_vacuum_level_from_the_clean_face's_in_r²SCAN_eV": -0.29}, "lines": [{"line": "O 1s", "atom": "O1", "which_is": "O in acetone, bonded to C, and to Si of the surface", "atoms_like_it_with_itself": 1, "bond_lengths_ang": {"C": [1.47], "surface Si": [1.69]}, "height_over_the_clean_face's_outermost_heavy_atom_ang": 1.3, "binding_energy_eV": {"r²SCAN": 535.93, "HSE06": 535.85, "PBEsol": 536.02}, "shifts": [{"from": "free acetone's O bonded to C", "eV": {"r²SCAN": -1.85, "HSE06": -1.94, "PBEsol": -1.86}, "initial-state_part_in_r²SCAN_eV": 0.88, "final-state_part_in_r²SCAN_eV": -2.73}], "in_r²SCAN": {"bader_charge_without_and_with_the_hole_e": [-1.33, -0.79], "species'_gain_of_bader_electrons_with_the_hole": 0.34, "correction_for_the_hole's_images_already_included_eV": 2.57}}, {"line": "C 1s", "atom": "C2", "which_is": "C in acetone, bonded to O and 2 C, and to Si of the surface", "atoms_like_it_with_itself": 1, "bond_lengths_ang": {"O": [1.47], "C": [1.51, 1.51], "surface Si": [1.99]}, "height_over_the_clean_face's_outermost_heavy_atom_ang": 1.5, "binding_energy_eV": {"r²SCAN": 290.46, "HSE06": 290.51, "PBEsol": 290.55}, "shifts": [{"from": "free acetone's C bonded to O and 2 C", "eV": {"r²SCAN": -3.24, "HSE06": -3.32, "PBEsol": -3.15}, "initial-state_part_in_r²SCAN_eV": -0.05, "final-state_part_in_r²SCAN_eV": -3.19}], "in_r²SCAN": {"bader_charge_without_and_with_the_hole_e": [-0.07, -0.83], "species'_gain_of_bader_electrons_with_the_hole": 0.41, "correction_for_the_hole's_images_already_included_eV": 2.63}}, {"line": "C 1s", "atom": "C3", "which_is": "C in acetone, bonded to 3 H and C", "atoms_like_it_with_itself": 2, "bond_lengths_ang": {"H": [1.09, 1.09, 1.09], "C": [1.51]}, "height_over_the_clean_face's_outermost_heavy_atom_ang": 2.3, "binding_energy_eV": {"r²SCAN": 289.46, "HSE06": 289.44, "PBEsol": 289.43}, "shifts": [{"from": "free acetone's C bonded to 3 H and C", "eV": {"r²SCAN": -1.66, "HSE06": -1.72, "PBEsol": -1.7}, "initial-state_part_in_r²SCAN_eV": 0.25, "final-state_part_in_r²SCAN_eV": -1.91}], "in_r²SCAN": {"bader_charge_without_and_with_the_hole_e": [-0.06, -1.11], "species'_gain_of_bader_electrons_with_the_hole": 0.26, "correction_for_the_hole's_images_already_included_eV": 2.86}}, {"line": "Si 2p3/2", "atom": "Si4", "which_is": "surface Si bonded to 3 Si, and to C of the species", "atoms_like_it_with_itself": 1, "bond_lengths_ang": {"Si": [2.34, 2.34, 2.34], "species C": [1.99]}, "height_over_the_clean_face's_outermost_heavy_atom_ang": -0.4, "binding_energy_eV": {"r²SCAN": 104.19, "HSE06": 104.26, "PBEsol": 104.3}, "shifts": [{"from": "the substrate's own line", "eV": {"r²SCAN": -0.05, "HSE06": -0.03, "PBEsol": -0.04}, "initial-state_part_in_r²SCAN_eV": -0.15, "final-state_part_in_r²SCAN_eV": 0.1}], "in_r²SCAN": {"bader_charge_without_and_with_the_hole_e": [0.51, -0.9], "correction_for_the_hole's_images_already_included_eV": 2.37}}, {"line": "Si 2p3/2", "atom": "Si5", "which_is": "surface Si bonded to 3 Si, and to O of the species", "atoms_like_it_with_itself": 1, "bond_lengths_ang": {"Si": [2.34, 2.36, 2.36], "species O": [1.69]}, "height_over_the_clean_face's_outermost_heavy_atom_ang": -0.4, "binding_energy_eV": {"r²SCAN": 104.63, "HSE06": 104.67, "PBEsol": 104.68}, "shifts": [{"from": "the substrate's own line", "eV": {"r²SCAN": 0.39, "HSE06": 0.38, "PBEsol": 0.34}, "initial-state_part_in_r²SCAN_eV": 0.15, "final-state_part_in_r²SCAN_eV": 0.24}], "in_r²SCAN": {"bader_charge_without_and_with_the_hole_e": [0.87, -0.29], "correction_for_the_hole's_images_already_included_eV": 2.34}}], "agreement_of_the_functionals": {"shifts_whose_sign_they_agree_on": 4, "shifts_whose_sign_they_disagree_on": 0, "other_shifts_within_0.1_eV_of_zero_in_one_or_more": 1, "their_mean_span": "0.08 eV, or 5% of the shifts' mean size"}, "clean_face's_top_atoms'_binding_energies_in_r²SCAN_eV": ["Si bonded to 3 Si, 0.0 Å deep: 103.74", "Si bonded to 4 Si, 1.5 Å deep: 104.27", "Si bonded to 3 Si, 0.7 Å deep: 104.46"], "structure": {"about": "In Å, with z along the outward normal. The atoms with lines are numbered, and the rest of the species and the slab's nearest atoms follow.", "cell_ang": [[10.872, 0.0, 0.0], [0.0, 10.872, 0.0], [0.0, 0.0, 23.0]], "atoms": ["O1 0.00 0.00 0.00", "C2 -1.03 1.03 0.22", "C3 -0.40 2.18 0.98", "Si4 -1.47 1.47 -1.67", "Si5 0.19 -0.18 -1.67", "C -2.17 0.40 0.98", "H -1.81 0.02 1.94", "H -2.96 1.13 1.17", "H -2.60 -0.44 0.44", "H -1.13 2.96 1.17", "H 0.45 2.60 0.44", "H -0.02 1.81 1.94", "Si -3.32 0.61 -2.80", "Si -0.61 3.33 -2.80", "Si -0.77 -2.05 -2.74", "Si 2.05 0.77 -2.74", "Si -4.03 -1.47 -2.03", "Si 1.47 4.03 -2.03", "Si -2.43 -3.01 -1.32", "Si 3.01 2.43 -1.31", "Si -1.99 -0.72 -4.27", "Si 0.72 1.99 -4.27"]}, "run_times": ["the ground state of a slab in VASP, in PBEsol and then r²SCAN, with its answer to a field (82 atoms): 447 s on 16 vCPUs (AMD EPYC).", "the ground state of a slab in VASP, in PBEsol and then r²SCAN and then HSE06 (82 atoms): 590 s on 16 vCPUs (AMD EPYC).", "a core hole of a slab in VASP, in PBEsol and then r²SCAN, 5 runs (82 atoms): 216 to 286 s each on 16 vCPUs (AMD EPYC).", "a core hole of a slab in VASP, in PBEsol and then r²SCAN and then HSE06, 5 runs (82 atoms): 295 to 418 s each on 16 vCPUs (AMD EPYC, Intel Xeon)."]}